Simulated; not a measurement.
{"material": "Mg on InAs(001)", "family": "semiconductors under one contact", "design": {"semiconductor": "InAs", "face": "(001)", "contact": "Mg"}, "name": "Mg on InAs(001)", "semiconductor": "InAs", "semiconductor_face": "(001)", "contact": "Mg", "contact_structure": "hcp", "contact_space_group": "P6_3/mmc", "spin": "none, so any magnetic order is left out", "terminating_element": null, "segregated_element": null, "method": "Periodic cells of alternating semiconductor and contact, each with two interfaces and its own orientation of the contact, which takes the strain. The learned potential PET-MAD chose each cell's endings and arrangement. Our DFT code then relaxed all but the semiconductor's middle in r²SCAN (PAW, 480 eV). A barrier joins r²SCAN's Fermi level to the bulk's HSE06 band edges through the electrostatic potential in that middle, with spin–orbit coupling in the valence edge. It and the interface energy are means of the cell's two interfaces. The interface energy is against the bulk semiconductor and the strained contact, whose strain energy is the learned potential's, at the chemical potentials given, which are in the middle of any range that is left free, and against the pure element for any added atoms. That with no reservoir has each cell at the potentials that favour it least, of those that the two crystals allow. A relaxation has settled once its forces are under 0.12 eV/Å and the next step promises under 0.03 eV, or once they are under 0.35 eV/Å and two steps have gained under 0.03 eV.", "check_against_measurements": {"summary": "The calculated electron barriers were compared with 84 published values, for cleanly laid metals and a few silicides on 16 semiconductors, and their difference between two semiconductors under one contact was 0.42 eV off (root mean square), or 0.38 eV without two partly finished cases. Diamond, SiC, GaN and ZnO were then set aside, as their barriers had been 0.6 to 1.2 eV off in separate checks of changing the contact, and on the other eleven it was 0.30 eV off, against 0.58 eV for predicting none, with barriers that were 0.16 eV too low on average, and nearly 0.4 eV on ZnS, ZnTe and CdTe. The difference between two contacts on one III–V crystal was worse than predicting none, and so was that between two nitrides or other such compounds on Si or Ge. On Ge, counting a later comparison, six of the seven contacts that were calculated under 0.35 eV measure 0.49 to 0.60. The ordered alloys, InAs, GaSb, AlSb, AlP, BP, BAs, BeTe, CdSe, the polar faces of CdS, compound contacts on any of these but Si and Ge, hole barriers, interface energies and the effect of changing the face are unchecked.", "properties": {"electron barrier": {"bar": "missed, with an error in a change of 0.42 eV, against a bar of 0.40 and 1.50 for predicting no change, once two partly finished cases are counted", "least_change_taken_as_resolved": "0.45 eV"}}, "failed": {"a barrier's change between two contacts on one III–V crystal": "an error in a change of 0.22 eV, against a bar of 0.40 and 0.17 for predicting no change", "a barrier's change between two nitrides or other such compounds on Si or Ge": "an error in a change of 0.36 eV, against a bar of 0.40 and 0.26 for predicting no change"}}, "notes": ["arsenic's chemical potential is against its layers as r²SCAN relaxed them, which lie much further apart than in grey arsenic", "every interface is clean and at 0 K; the search lets the outer 3 to 4 Å of each crystal mix, which for a reactive metal can take up most or all of the contact, as that may be only 11 Å thick", "the search is short and can miss the lowest arrangement, and the barriers have no image lowering or band bending", "the k-mesh is shifted to leave out the zone's centre, so states at a band's very edge aren't sampled; a negative barrier means that the Fermi level lies in the band, and its size is rough", "VASP supplied the band edges' small steps from the k-mesh to the true extrema, and the spin–orbit shift"], "caution": "Some of these results are doubtful; see the notes after them.", "electron_barrier_eV": -0.72, "hole_barrier_eV": 0.97, "hse06_band_gap_eV": 0.25, "interface_energy_J_per_m2": -0.52, "interface_energy_with_no_reservoir_J_per_m2": -0.21, "values_are": "means over the cells", "cells_without_a_result": 0, "barrier_standard_error_eV": 0.07, "barrier_standard_error_is": "from the 0.14 eV by which such a contact's cells usually scatter", "chemical_potentials_against_the_elements_eV": {"In": -0.39, "As": -0.39, "Mg": 0.0}, "cells": [{"contact_face": "(10-11)", "contact_strains_percent": [3.1, -2.7], "area_angstrom2": 56.0, "formula": "As30In23Mg35", "electron_barrier_eV": -0.67, "hole_barrier_eV": 0.92, "interface_energy_J_per_m2": -0.71, "rough_electron_barriers_at_the_semiconductors_upper_and_lower_faces_from_the_field_in_its_middle_eV": [-0.79, -0.55], "k_mesh": [6, 4, 1], "largest_force_eV_per_angstrom": 0.073, "relaxation_settled": true, "thickest_mixed_layer_angstrom": 4.4, "contact_atoms": 35, "contact_atoms_over_3.6_angstrom_from_the_semiconductors": 13, "structure_from_the_learned_potential": {"lattice_angstrom": [[4.319, 4.319, 0.0], [-8.638, 4.319, 0.0], [-0.029, -2.946, 40.86]], "species": ["Mg", "Mg", "Mg", "Mg", "Mg", "As", "Mg", "As", "Mg", "Mg", "Mg", "Mg", "As", "As", "In", "Mg", "In", "Mg", "As", "As", "As", "In", "In", "In", "As", "As", "As", "In", "In", "In", "As", "As", "As", "In", "In", "In", "As", "As", "As", "In", "In", "In", "As", "As", "As", "In", "In", "In", "As", "As", "As", "In", "In", "In", "As", "As", "As", "In", "In", "In", "As", "As", "As", "Mg", "Mg", "Mg", "Mg", "Mg", "As", "As", "Mg", "Mg", "Mg", "Mg", "Mg", "Mg", "Mg", "Mg", "Mg", "Mg", "Mg", "Mg", "Mg", "Mg", "Mg", "Mg", "Mg", "Mg"], "cartesian_positions_angstrom": [[-2.198, 1.451, -17.537], [-7.995, 4.416, -17.313], [-5.07, 2.748, -17.278], [-2.335, 4.342, -16.885], [-5.081, 5.987, -16.798], [2.765, 3.978, -15.725], [0.278, 3.381, -15.461], [-6.264, 4.202, -15.34], [-2.272, 2.014, -14.544], [-1.698, 6.021, -14.51], [-4.114, 8.283, -13.743], [-4.391, 4.843, -13.576], [-0.035, 2.184, -13.047], [-4.149, 2.325, -12.783], [-6.124, 6.45, -11.71], [0.045, 4.341, -11.615], [-2.464, 6.507, -11.571], [-2.018, 2.114, -11.239], [-6.523, 4.342, -10.045], [2.14, 4.194, -9.956], [-2.11, 4.376, -9.958], [-4.369, 4.308, -8.457], [-8.62, 4.301, -8.407], [0.009, 4.328, -8.302], [-4.318, 6.454, -6.907], [-0.014, 2.13, -6.877], [0.017, 6.516, -6.878], [-2.16, 2.16, -5.344], [-2.16, 6.478, -5.344], [2.16, 2.16, -5.344], [-2.16, 4.319, -3.818], [-6.478, 4.319, -3.818], [2.16, 4.319, -3.818], [-4.319, 8.638, -2.29], [0.0, 4.319, -2.29], [-4.319, 4.319, -2.29], [0.0, 2.16, -0.764], [-4.319, 2.16, -0.764], [-4.319, 6.478, -0.764], [-2.16, 6.478, 0.764], [-6.478, 6.478, 0.764], [-2.16, 2.16, 0.764], [-6.478, 4.319, 2.29], [2.16, 4.319, 2.29], [-2.16, 4.319, 2.29], [0.0, 4.319, 3.818], [-4.319, 4.319, 3.818], [0.0, 0.0, 3.818], [-4.319, 2.16, 5.344], [-4.319, 6.478, 5.344], [0.0, 2.16, 5.344], [-6.478, 6.486, 6.844], [-2.161, 2.168, 6.848], [-2.16, 6.475, 6.842], [-6.482, 4.316, 8.393], [2.152, 4.327, 8.402], [-2.152, 4.327, 8.413], [-4.328, 4.275, 9.873], [-0.004, 0.075, 9.871], [0.006, 4.33, 9.915], [-4.251, 2.163, 11.561], [0.01, 2.192, 11.557], [-4.386, 6.485, 11.567], [-2.122, 5.918, 12.727], [-2.107, 2.102, 13.026], [2.087, 2.628, 13.064], [-8.05, 4.319, 13.095], [-4.927, 4.3, 13.234], [-2.633, 4.178, 14.566], [2.894, 4.465, 14.8], [-7.425, 5.186, 16.055], [-1.649, 2.395, 16.292], [-4.606, 3.877, 16.349], [-1.906, 5.622, 16.645], [-4.88, 6.956, 16.652], [0.953, 4.044, 16.658], [-0.968, 0.603, 18.75], [-3.839, 2.041, 18.654], [-6.78, 3.507, 18.614], [1.726, 2.253, 19.057], [-1.164, 3.7, 19.081], [-4.01, 5.137, 19.072], [1.212, 4.585, 21.077], [-1.622, 6.017, 21.1], [-4.467, 7.439, 21.102], [-0.351, 1.828, 21.566], [-3.21, 3.328, 21.594], [-6.088, 4.721, 21.464]]}, "structure_relaxed_in_r2scan": {"lattice_angstrom": [[4.319, 4.319, 0.0], [-8.638, 4.319, 0.0], [-0.102, -2.967, 40.813]], "species": ["Mg", "Mg", "Mg", "Mg", "Mg", "As", "Mg", "As", "Mg", "Mg", "Mg", "Mg", "As", "As", "In", "Mg", "In", "Mg", "As", "As", "As", "In", "In", "In", "As", "As", "As", "In", "In", "In", "As", "As", "As", "In", "In", "In", "As", "As", "As", "In", "In", "In", "As", "As", "As", "In", "In", "In", "As", "As", "As", "In", "In", "In", "As", "As", "As", "In", "In", "In", "As", "As", "As", "Mg", "Mg", "Mg", "Mg", "Mg", "As", "As", "Mg", "Mg", "Mg", "Mg", "Mg", "Mg", "Mg", "Mg", "Mg", "Mg", "Mg", "Mg", "Mg", "Mg", "Mg", "Mg", "Mg", "Mg"], "cartesian_positions_angstrom": [[-2.128, 1.456, -17.494], [-8.009, 4.381, -17.262], [-5.069, 2.766, -17.251], [-2.336, 4.356, -16.816], [-5.04, 5.972, -16.754], [2.732, 3.926, -15.682], [0.244, 3.361, -15.489], [-6.276, 4.221, -15.316], [-2.288, 1.978, -14.532], [-1.681, 6.06, -14.494], [-4.124, 8.279, -13.728], [-4.362, 4.854, -13.614], [-0.068, 2.194, -13.039], [-4.129, 2.354, -12.759], [-6.153, 6.444, -11.789], [0.04, 4.359, -11.637], [-2.467, 6.528, -11.62], [-2.014, 2.117, -11.232], [-6.529, 4.362, -10.037], [2.125, 4.19, -9.942], [-2.103, 4.386, -9.939], [-4.376, 4.308, -8.484], [-8.619, 4.299, -8.431], [0.011, 4.339, -8.312], [-4.321, 6.454, -6.888], [-0.013, 2.131, -6.862], [0.011, 6.525, -6.856], [-2.16, 2.16, -5.344], [-2.16, 6.478, -5.344], [2.16, 2.16, -5.344], [-2.16, 4.319, -3.818], [-6.478, 4.319, -3.818], [2.16, 4.319, -3.818], [-4.319, 8.638, -2.29], [0.0, 4.319, -2.29], [-4.319, 4.319, -2.29], [0.0, 2.16, -0.764], [-4.319, 2.16, -0.764], [-4.319, 6.478, -0.764], [-2.16, 6.478, 0.764], [-6.478, 6.478, 0.764], [-2.16, 2.16, 0.764], [-6.478, 4.319, 2.29], [2.16, 4.319, 2.29], [-2.16, 4.319, 2.29], [0.0, 4.319, 3.818], [-4.319, 4.319, 3.818], [0.0, 0.0, 3.818], [-4.319, 2.16, 5.344], [-4.319, 6.478, 5.344], [0.0, 2.16, 5.344], [-6.474, 6.481, 6.869], [-2.16, 2.168, 6.872], [-2.163, 6.463, 6.868], [-6.481, 4.308, 8.383], [2.16, 4.323, 8.39], [-2.162, 4.32, 8.416], [-4.338, 4.269, 9.925], [0.001, 0.047, 9.903], [0.012, 4.324, 9.936], [-4.252, 2.13, 11.541], [0.036, 2.194, 11.535], [-4.4, 6.475, 11.551], [-2.133, 5.997, 12.784], [-2.095, 2.11, 13.007], [2.096, 2.635, 13.116], [-8.004, 4.316, 13.086], [-4.986, 4.301, 13.297], [-2.665, 4.182, 14.542], [2.973, 4.5, 14.798], [-7.434, 5.233, 16.035], [-1.624, 2.439, 16.28], [-4.611, 3.897, 16.354], [-1.898, 5.63, 16.62], [-4.9, 6.944, 16.646], [0.984, 4.054, 16.636], [-0.982, 0.584, 18.748], [-3.841, 2.081, 18.687], [-6.761, 3.52, 18.633], [1.72, 2.228, 19.064], [-1.157, 3.688, 19.089], [-3.984, 5.155, 19.063], [1.196, 4.559, 21.052], [-1.628, 6.013, 21.079], [-4.442, 7.428, 21.114], [-0.369, 1.804, 21.56], [-3.225, 3.305, 21.592], [-6.051, 4.741, 21.456]]}}, {"contact_face": "(10-10)", "contact_strains_percent": [1.2, -6.3], "area_angstrom2": 93.3, "formula": "As48In39Mg50", "electron_barrier_eV": -0.79, "hole_barrier_eV": 1.03, "interface_energy_J_per_m2": -0.56, "rough_electron_barriers_at_the_semiconductors_upper_and_lower_faces_from_the_field_in_its_middle_eV": [-0.6, -0.97], "k_mesh": [4, 4, 1], "largest_force_eV_per_angstrom": 0.048, "relaxation_settled": true, "thickest_mixed_layer_angstrom": 6.3, "contact_atoms": 50, "contact_atoms_over_3.6_angstrom_from_the_semiconductors": 9, "structure_from_the_learned_potential": {"lattice_angstrom": [[4.319, 8.638, 0.0], [-8.638, 4.319, 0.0], [-5.646, -1.589, 37.605]], "species": ["Mg", "Mg", "As", "Mg", "As", "Mg", "In", "Mg", "As", "In", "Mg", "Mg", "Mg", "Mg", "As", "Mg", "As", "As", "As", "Mg", "In", "Mg", "Mg", "In", "In", "Mg", "Mg", "As", "As", "As", "As", "As", "In", "In", "In", "In", "In", "As", "As", "As", "As", "As", "In", "In", "In", "In", "In", "As", "As", "As", "As", "As", "In", "In", "In", "In", "In", "As", "As", "As", "As", "As", "In", "In", "In", "In", "In", "As", "As", "As", "As", "As", "In", "In", "In", "In", "In", "As", "As", "As", "As", "As", "In", "In", "In", "In", "In", "As", "As", "As", "As", "As", "In", "In", "In", "Mg", "In", "Mg", "Mg", "Mg", "As", "As", "Mg", "As", "Mg", "As", "As", "Mg", "Mg", "Mg", "Mg", "Mg", "As", "Mg", "Mg", "Mg", "Mg", "Mg", "Mg", "Mg", "Mg", "Mg", "Mg", "Mg", "Mg", "Mg", "Mg", "Mg", "Mg", "Mg", "Mg", "Mg", "Mg", "Mg", "Mg", "Mg", "Mg"], "cartesian_positions_angstrom": [[1.112, 6.8, -16.956], [-3.327, 8.442, -16.628], [1.403, 9.294, -16.042], [-1.32, 11.047, -16.445], [-7.452, 4.414, -16.505], [-4.867, 5.637, -16.176], [-1.762, 5.834, -16.111], [-0.657, 2.066, -16.151], [-5.815, 9.42, -15.65], [-3.172, 3.438, -14.765], [3.4, 7.651, -15.202], [-0.71, 8.31, -14.818], [0.459, 4.601, -14.361], [-6.866, 4.564, -13.95], [-2.007, 10.467, -13.718], [-4.317, 9.012, -13.541], [-4.642, 6.244, -13.292], [-0.023, 2.137, -13.276], [0.095, 6.729, -12.798], [-4.55, 3.808, -12.012], [2.689, 6.596, -11.73], [-0.311, 9.24, -11.921], [-2.417, 6.407, -11.824], [-2.181, 2.217, -11.726], [-6.666, 6.666, -11.505], [-2.969, 10.765, -11.239], [0.025, 6.382, -10.146], [2.079, 4.452, -9.944], [-2.173, 8.514, -10.064], [-6.483, 4.36, -10.094], [-2.09, 4.388, -10.082], [2.129, 8.653, -10.018], [-4.27, 4.381, -8.497], [4.29, 8.562, -8.462], [-4.339, 8.618, -8.414], [-0.053, 4.132, -8.278], [-0.048, 8.774, -8.333], [0.0, 10.909, -6.896], [-4.322, 6.47, -6.91], [-4.308, 10.767, -6.911], [0.001, 2.011, -6.857], [-0.005, 6.472, -6.952], [2.16, 6.478, -5.344], [-2.16, 2.16, -5.344], [-2.16, 6.478, -5.344], [-2.16, 10.797, -5.344], [-6.478, 6.478, -5.344], [2.16, 8.638, -3.818], [-2.16, 4.319, -3.818], [-2.16, 8.638, -3.818], [-6.478, 4.319, -3.818], [2.16, 4.319, -3.818], [-4.319, 8.638, -2.29], [0.0, 0.0, -2.29], [0.0, 4.319, -2.29], [0.0, 8.638, -2.29], [-4.319, 4.319, -2.29], [-4.319, 10.797, -0.764], [0.0, 2.16, -0.764], [0.0, 6.478, -0.764], [-4.319, 2.16, -0.764], [-4.319, 6.478, -0.764], [-2.16, 6.478, 0.764], [-2.16, 10.797, 0.764], [-6.478, 6.478, 0.764], [2.16, 6.478, 0.764], [-2.16, 2.16, 0.764], [-2.16, 8.638, 2.29], [-6.478, 4.319, 2.29], [2.16, 4.319, 2.29], [2.16, 8.638, 2.29], [-2.16, 4.319, 2.29], [0.0, 4.319, 3.818], [0.0, 8.638, 3.818], [-4.319, 4.319, 3.818], [-4.319, 8.638, 3.818], [4.319, 8.638, 3.818], [0.0, 6.478, 5.344], [-4.319, 2.16, 5.344], [-4.319, 6.478, 5.344], [-4.319, 10.797, 5.344], [0.0, 2.16, 5.344], [-6.478, 6.374, 6.815], [2.151, 6.549, 6.81], [-2.169, 2.156, 6.879], [-2.161, 6.427, 6.875], [-2.133, 10.825, 6.845], [-2.23, 8.657, 8.349], [-6.445, 8.647, 8.326], [2.026, 8.635, 8.517], [-2.209, 4.304, 8.574], [-6.456, 4.26, 8.602], [-4.32, 9.488, 9.774], [0.124, 4.569, 9.939], [-4.447, 12.377, 10.027], [-6.06, 6.53, 9.983], [-0.211, 8.727, 10.063], [-2.204, 2.117, 10.404], [-5.194, 2.935, 10.638], [-2.67, 5.672, 10.819], [0.356, 1.947, 11.329], [-4.334, 7.588, 11.717], [0.498, 6.507, 12.052], [-3.281, 3.651, 12.357], [-1.93, 8.413, 12.427], [2.47, 7.966, 12.726], [-2.312, 11.013, 12.801], [-0.79, 3.791, 13.032], [-4.787, 10.018, 13.208], [-8.093, 4.518, 13.434], [1.037, 10.007, 13.69], [-6.464, 7.213, 13.247], [-1.161, 6.41, 14.168], [-4.978, 4.216, 14.374], [1.025, 5.041, 15.215], [-3.435, 7.184, 15.406], [2.572, 7.9, 15.45], [-2.008, 10.045, 15.162], [-0.524, 2.018, 15.763], [-3.756, 2.016, 16.665], [-7.521, 3.689, 16.712], [-0.342, 7.72, 16.33], [-4.873, 9.612, 16.378], [-1.951, 4.552, 16.024], [-6.293, 6.692, 16.148], [-1.274, 0.659, 18.388], [-5.718, 2.85, 19.314], [1.66, 6.458, 18.182], [-2.454, 9.124, 17.918], [0.276, 3.805, 18.185], [-4.397, 5.013, 17.564], [0.224, 8.975, 19.217], [-4.351, 10.965, 19.537], [-1.593, 6.26, 18.827], [-5.097, 7.93, 18.977], [-2.622, 3.247, 19.227], [-7.044, 5.585, 18.923]]}, "structure_relaxed_in_r2scan": {"lattice_angstrom": [[4.319, 8.638, 0.0], [-8.638, 4.319, 0.0], [-5.694, -1.543, 37.706]], "species": ["Mg", "Mg", "As", "Mg", "As", "Mg", "In", "Mg", "As", "In", "Mg", "Mg", "Mg", "Mg", "As", "Mg", "As", "As", "As", "Mg", "In", "Mg", "Mg", "In", "In", "Mg", "Mg", "As", "As", "As", "As", "As", "In", "In", "In", "In", "In", "As", "As", "As", "As", "As", "In", "In", "In", "In", "In", "As", "As", "As", "As", "As", "In", "In", "In", "In", "In", "As", "As", "As", "As", "As", "In", "In", "In", "In", "In", "As", "As", "As", "As", "As", "In", "In", "In", "In", "In", "As", "As", "As", "As", "As", "In", "In", "In", "In", "In", "As", "As", "As", "As", "As", "In", "In", "In", "Mg", "In", "Mg", "Mg", "Mg", "As", "As", "Mg", "As", "Mg", "As", "As", "Mg", "Mg", "Mg", "Mg", "Mg", "As", "Mg", "Mg", "Mg", "Mg", "Mg", "Mg", "Mg", "Mg", "Mg", "Mg", "Mg", "Mg", "Mg", "Mg", "Mg", "Mg", "Mg", "Mg", "Mg", "Mg", "Mg", "Mg", "Mg", "Mg"], "cartesian_positions_angstrom": [[1.134, 6.778, -16.999], [-3.348, 8.398, -16.656], [1.347, 9.305, -16.08], [-1.296, 11.033, -16.457], [-7.509, 4.395, -16.532], [-4.858, 5.521, -16.369], [-1.746, 5.807, -16.181], [-0.716, 2.077, -16.322], [-5.855, 9.437, -15.627], [-3.158, 3.485, -14.907], [3.348, 7.682, -15.13], [-0.798, 8.318, -14.868], [0.405, 4.593, -14.362], [-6.904, 4.66, -14.01], [-2.032, 10.561, -13.681], [-4.292, 8.998, -13.592], [-4.663, 6.268, -13.234], [-0.058, 2.151, -13.22], [0.031, 6.762, -12.808], [-4.595, 3.712, -12.255], [2.696, 6.644, -11.842], [-0.339, 9.256, -11.971], [-2.465, 6.396, -11.788], [-2.215, 2.205, -11.638], [-6.68, 6.667, -11.476], [-2.97, 10.78, -11.204], [0.05, 6.388, -10.187], [2.102, 4.495, -9.948], [-2.156, 8.517, -10.033], [-6.445, 4.362, -10.063], [-2.047, 4.403, -10.02], [2.164, 8.614, -9.973], [-4.256, 4.396, -8.513], [4.346, 8.551, -8.467], [-4.326, 8.63, -8.43], [0.001, 4.134, -8.281], [-0.023, 8.773, -8.337], [0.002, 10.917, -6.879], [-4.322, 6.483, -6.889], [-4.304, 10.767, -6.871], [0.001, 2.01, -6.831], [-0.001, 6.47, -6.908], [2.16, 6.478, -5.344], [-2.16, 2.16, -5.344], [-2.16, 6.478, -5.344], [-2.16, 10.797, -5.344], [-6.478, 6.478, -5.344], [2.16, 8.638, -3.818], [-2.16, 4.319, -3.818], [-2.16, 8.638, -3.818], [-6.478, 4.319, -3.818], [2.16, 4.319, -3.818], [-4.319, 8.638, -2.29], [0.0, 0.0, -2.29], [0.0, 4.319, -2.29], [0.0, 8.638, -2.29], [-4.319, 4.319, -2.29], [-4.319, 10.797, -0.764], [0.0, 2.16, -0.764], [0.0, 6.478, -0.764], [-4.319, 2.16, -0.764], [-4.319, 6.478, -0.764], [-2.16, 6.478, 0.764], [-2.16, 10.797, 0.764], [-6.478, 6.478, 0.764], [2.16, 6.478, 0.764], [-2.16, 2.16, 0.764], [-2.16, 8.638, 2.29], [-6.478, 4.319, 2.29], [2.16, 4.319, 2.29], [2.16, 8.638, 2.29], [-2.16, 4.319, 2.29], [0.0, 4.319, 3.818], [0.0, 8.638, 3.818], [-4.319, 4.319, 3.818], [-4.319, 8.638, 3.818], [4.319, 8.638, 3.818], [0.0, 6.478, 5.344], [-4.319, 2.16, 5.344], [-4.319, 6.478, 5.344], [-4.319, 10.797, 5.344], [0.0, 2.16, 5.344], [-6.477, 6.399, 6.824], [2.146, 6.544, 6.848], [-2.176, 2.186, 6.953], [-2.164, 6.385, 6.901], [-2.119, 10.817, 6.839], [-2.255, 8.647, 8.28], [-6.497, 8.634, 8.34], [2.009, 8.632, 8.507], [-2.289, 4.336, 8.574], [-6.314, 4.261, 8.542], [-4.323, 9.474, 9.757], [0.043, 4.451, 9.977], [-4.304, 12.364, 9.823], [-5.975, 6.522, 9.994], [-0.292, 8.645, 10.04], [-2.202, 1.477, 11.009], [-5.063, 2.88, 10.603], [-2.594, 5.667, 10.913], [0.44, 1.85, 11.281], [-4.289, 7.605, 11.716], [0.494, 6.461, 12.045], [-3.256, 3.611, 12.376], [-1.901, 8.436, 12.481], [2.338, 8.062, 12.838], [-2.328, 11.049, 12.762], [-0.736, 3.717, 13.028], [-4.834, 10.082, 13.183], [-8.133, 4.529, 13.456], [1.083, 10.144, 13.98], [-6.416, 7.222, 13.254], [-1.175, 6.388, 14.175], [-4.981, 4.262, 14.38], [1.015, 5.043, 15.203], [-3.432, 7.176, 15.427], [2.586, 7.918, 15.524], [-2.033, 10.104, 15.174], [-0.505, 2.031, 15.784], [-3.808, 2.061, 16.792], [-7.531, 3.723, 16.712], [-0.345, 7.757, 16.313], [-4.872, 9.63, 16.386], [-1.986, 4.526, 16.016], [-6.286, 6.711, 16.198], [-1.318, 0.681, 18.401], [-5.73, 2.856, 19.289], [1.625, 6.467, 18.213], [-2.478, 9.098, 17.928], [0.225, 3.794, 18.195], [-4.37, 5.06, 17.62], [0.178, 8.949, 19.257], [-4.384, 10.997, 19.487], [-1.641, 6.249, 18.87], [-5.116, 7.937, 18.995], [-2.654, 3.259, 19.322], [-7.066, 5.581, 18.921]]}}, {"contact_face": "(0001)", "contact_strains_percent": [6.7, -0.3], "area_angstrom2": 111.9, "formula": "As58In48Mg82", "electron_barrier_eV": -0.75, "hole_barrier_eV": 1.0, "interface_energy_J_per_m2": -0.43, "rough_electron_barriers_at_the_semiconductors_upper_and_lower_faces_from_the_field_in_its_middle_eV": [-0.8, -0.69], "k_mesh": [4, 2, 1], "largest_force_eV_per_angstrom": 0.084, "relaxation_settled": true, "thickest_mixed_layer_angstrom": 4.7, "contact_atoms": 82, "contact_atoms_over_3.6_angstrom_from_the_semiconductors": 41, "structure_from_the_learned_potential": {"lattice_angstrom": [[4.319, 8.638, 0.0], [-8.638, 8.638, 0.0], [-0.063, 5.148, 43.78]], "species": ["Mg", "Mg", "Mg", "Mg", "Mg", "Mg", "Mg", "Mg", "Mg", "Mg", "Mg", "Mg", "As", "As", "As", "As", "Mg", "Mg", "Mg", "Mg", "Mg", "Mg", "Mg", "Mg", "In", "As", "As", "As", "As", "In", "Mg", "In", "In", "Mg", "Mg", "In", "In", "Mg", "As", "As", "As", "As", "As", "As", "In", "In", "In", "In", "In", "In", "As", "As", "As", "As", "As", "As", "In", "In", "In", "In", "In", "In", "As", "As", "As", "As", "As", "As", "In", "In", "In", "In", "In", "In", "As", "As", "As", "As", "As", "As", "In", "In", "In", "In", "In", "In", "As", "As", "As", "As", "As", "As", "In", "In", "In", "In", "In", "In", "As", "As", "As", "As", "As", "As", "In", "In", "In", "In", "In", "In", "As", "As", "As", "As", "As", "As", "In", "In", "In", "In", "In", "Mg", "In", "As", "As", "As", "As", "As", "Mg", "Mg", "Mg", "Mg", "Mg", "Mg", "Mg", "Mg", "Mg", "As", "As", "As", "Mg", "Mg", "Mg", "Mg", "Mg", "Mg", "Mg", "Mg", "Mg", "Mg", "Mg", "Mg", "Mg", "Mg", "Mg", "Mg", "Mg", "Mg", "Mg", "Mg", "Mg", "Mg", "Mg", "Mg", "Mg", "Mg", "Mg", "Mg", "Mg", "Mg", "Mg", "Mg", "Mg", "Mg", "Mg", "Mg", "Mg", "Mg", "Mg", "Mg", "Mg", "Mg", "Mg", "Mg", "Mg", "Mg", "Mg", "Mg"], "cartesian_positions_angstrom": [[-6.076, 12.018, -18.033], [-5.976, 6.324, -17.904], [-2.744, 6.491, -17.859], [-7.6, 9.277, -17.802], [-0.706, 3.37, -17.752], [-1.225, 9.296, -17.714], [0.353, 12.146, -17.64], [-4.807, 15.026, -17.621], [-4.322, 9.306, -17.553], [2.258, 9.207, -17.485], [-2.803, 12.099, -17.48], [0.526, 6.462, -17.479], [-2.166, 4.773, -15.93], [2.249, 4.867, -15.915], [-6.065, 8.05, -15.867], [0.371, 8.837, -15.622], [-4.869, 5.412, -15.245], [-5.987, 10.822, -15.164], [-8.468, 8.699, -14.911], [-3.839, 13.428, -14.83], [-1.636, 10.667, -14.79], [-1.616, 7.212, -14.754], [0.0, 4.332, -14.561], [1.872, 7.01, -14.433], [-3.974, 8.876, -14.077], [0.676, 2.167, -13.306], [-4.374, 15.319, -13.031], [-4.232, 6.265, -12.902], [-0.04, 6.321, -12.7], [0.846, 12.047, -12.711], [-0.027, 8.957, -11.895], [-2.465, 10.926, -11.853], [-5.52, 10.665, -11.749], [-0.05, 0.339, -11.638], [-0.056, 3.906, -11.477], [-6.399, 6.457, -11.42], [2.296, 6.332, -11.148], [-2.283, 6.412, -11.155], [2.115, 8.749, -10.106], [-2.146, 8.767, -10.085], [-6.493, 8.709, -10.024], [-2.18, 4.091, -10.012], [-2.196, 12.889, -10.014], [-6.468, 12.664, -9.948], [-0.016, 12.923, -8.449], [-4.277, 8.648, -8.421], [-0.07, 8.701, -8.397], [-4.283, 12.921, -8.386], [4.28, 8.658, -8.364], [-0.092, 4.309, -8.333], [-0.004, 2.152, -6.858], [0.009, 6.512, -6.917], [0.005, 10.82, -6.876], [-4.311, 6.462, -6.942], [-4.32, 10.779, -6.884], [-4.332, 15.105, -6.918], [-6.478, 6.478, -5.344], [-6.478, 10.797, -5.344], [2.16, 6.478, -5.344], [-2.16, 2.16, -5.344], [-2.16, 6.478, -5.344], [-2.16, 10.797, -5.344], [-6.478, 8.638, -3.818], [-6.478, 12.957, -3.818], [2.16, 8.638, -3.818], [-2.16, 4.319, -3.818], [-2.16, 8.638, -3.818], [-2.16, 12.957, -3.818], [0.0, 12.957, -2.29], [-4.319, 8.638, -2.29], [-4.319, 12.957, -2.29], [-4.319, 17.276, -2.29], [0.0, 4.319, -2.29], [0.0, 8.638, -2.29], [-4.319, 6.478, -0.764], [-4.319, 10.797, -0.764], [-4.319, 15.116, -0.764], [0.0, 2.16, -0.764], [0.0, 6.478, -0.764], [0.0, 10.797, -0.764], [-2.16, 2.16, 0.764], [-2.16, 6.478, 0.764], [-2.16, 10.797, 0.764], [-2.16, 15.116, 0.764], [-6.478, 10.797, 0.764], [2.16, 6.478, 0.764], [-2.16, 4.319, 2.29], [-2.16, 8.638, 2.29], [-2.16, 12.957, 2.29], [-6.478, 8.638, 2.29], [-6.478, 12.957, 2.29], [2.16, 8.638, 2.29], [-4.319, 17.276, 3.818], [0.0, 4.319, 3.818], [0.0, 8.638, 3.818], [0.0, 12.957, 3.818], [-4.319, 8.638, 3.818], [-4.319, 12.957, 3.818], [0.0, 2.16, 5.344], [0.0, 6.478, 5.344], [0.0, 10.797, 5.344], [-4.319, 6.478, 5.344], [-4.319, 10.797, 5.344], [-4.319, 15.116, 5.344], [-2.151, 15.073, 6.858], [-6.467, 10.842, 6.805], [2.16, 6.538, 6.83], [2.162, 10.786, 6.857], [-2.166, 6.468, 6.835], [-2.179, 10.842, 6.884], [-2.24, 4.312, 8.378], [-2.097, 8.615, 8.381], [2.229, 8.636, 8.421], [-6.443, 8.673, 8.409], [-2.304, 12.982, 8.517], [-6.417, 13.012, 8.496], [-0.095, 4.46, 9.84], [-0.071, 12.827, 9.897], [0.053, 8.552, 9.887], [-4.208, 8.358, 9.869], [-4.281, 16.885, 10.005], [-6.219, 10.849, 10.115], [-4.338, 13.655, 10.204], [0.095, 2.17, 11.328], [-0.001, 10.6, 11.566], [-4.486, 6.346, 11.559], [0.029, 6.481, 11.62], [-4.524, 10.023, 11.96], [2.551, 6.513, 12.354], [-2.714, 15.112, 12.419], [2.325, 10.324, 12.827], [-4.79, 12.43, 12.918], [-0.073, 12.802, 13.003], [-2.232, 6.656, 13.055], [-2.156, 10.297, 13.093], [0.498, 4.181, 13.14], [-6.862, 9.867, 13.223], [-4.54, 16.662, 13.866], [-2.456, 13.023, 14.088], [-2.053, 4.054, 14.189], [-4.096, 8.6, 15.546], [-4.483, 14.4, 15.602], [-0.915, 8.605, 15.669], [-6.067, 11.55, 15.771], [2.332, 8.602, 15.916], [0.657, 11.364, 15.972], [0.945, 5.788, 15.91], [-5.511, 5.82, 15.98], [-0.466, 2.861, 16.015], [-7.274, 8.651, 16.027], [-2.686, 11.32, 16.055], [-2.334, 5.856, 16.1], [-5.759, 7.584, 18.469], [-3.984, 4.702, 18.459], [2.2, 10.462, 18.481], [-4.698, 16.179, 18.426], [-2.903, 13.365, 18.455], [-1.046, 10.456, 18.449], [0.667, 7.624, 18.395], [-6.102, 13.337, 18.353], [-4.39, 10.45, 18.373], [-2.559, 7.693, 18.448], [-0.726, 4.731, 18.5], [-7.58, 10.477, 18.488], [-5.536, 5.735, 21.02], [0.563, 11.517, 20.995], [2.396, 8.611, 20.983], [-4.466, 14.343, 20.947], [-2.666, 11.488, 20.972], [-0.864, 8.625, 20.989], [0.942, 5.741, 20.929], [-5.908, 11.478, 20.963], [-4.096, 8.616, 21.0], [-2.311, 5.759, 21.025], [-0.502, 2.87, 21.021], [-7.334, 8.596, 21.003], [-5.726, 7.636, 23.58], [-3.963, 4.697, 23.607], [2.074, 10.535, 23.504], [-4.591, 16.138, 23.482], [-2.897, 13.393, 23.517], [-1.095, 10.478, 23.555], [0.713, 7.591, 23.451], [-6.145, 13.357, 23.439], [-4.342, 10.473, 23.504], [-2.53, 7.559, 23.624], [-0.744, 4.7, 23.574], [-7.683, 10.408, 23.578]]}, "structure_relaxed_in_r2scan": {"lattice_angstrom": [[4.319, 8.638, 0.0], [-8.638, 8.638, 0.0], [0.03, 5.268, 43.69]], "species": ["Mg", "Mg", "Mg", "Mg", "Mg", "Mg", "Mg", "Mg", "Mg", "Mg", "Mg", "Mg", "As", "As", "As", "As", "Mg", "Mg", "Mg", "Mg", "Mg", "Mg", "Mg", "Mg", "In", "As", "As", "As", "As", "In", "Mg", "In", "In", "Mg", "Mg", "In", "In", "Mg", "As", "As", "As", "As", "As", "As", "In", "In", "In", "In", "In", "In", "As", "As", "As", "As", "As", "As", "In", "In", "In", "In", "In", "In", "As", "As", "As", "As", "As", "As", "In", "In", "In", "In", "In", "In", "As", "As", "As", "As", "As", "As", "In", "In", "In", "In", "In", "In", "As", "As", "As", "As", "As", "As", "In", "In", "In", "In", "In", "In", "As", "As", "As", "As", "As", "As", "In", "In", "In", "In", "In", "In", "As", "As", "As", "As", "As", "As", "In", "In", "In", "In", "In", "Mg", "In", "As", "As", "As", "As", "As", "Mg", "Mg", "Mg", "Mg", "Mg", "Mg", "Mg", "Mg", "Mg", "As", "As", "As", "Mg", "Mg", "Mg", "Mg", "Mg", "Mg", "Mg", "Mg", "Mg", "Mg", "Mg", "Mg", "Mg", "Mg", "Mg", "Mg", "Mg", "Mg", "Mg", "Mg", "Mg", "Mg", "Mg", "Mg", "Mg", "Mg", "Mg", "Mg", "Mg", "Mg", "Mg", "Mg", "Mg", "Mg", "Mg", "Mg", "Mg", "Mg", "Mg", "Mg", "Mg", "Mg", "Mg", "Mg", "Mg", "Mg", "Mg", "Mg"], "cartesian_positions_angstrom": [[-6.183, 11.978, -17.995], [-5.979, 6.228, -17.873], [-2.658, 6.335, -17.782], [-7.637, 9.212, -17.756], [-0.831, 3.328, -17.689], [-1.142, 9.13, -17.561], [0.285, 12.005, -17.431], [-4.818, 14.964, -17.619], [-4.292, 9.211, -17.522], [2.183, 9.116, -17.354], [-2.889, 12.028, -17.478], [0.594, 6.252, -17.686], [-2.252, 4.669, -15.732], [2.303, 4.884, -15.895], [-6.056, 7.991, -15.881], [0.424, 9.178, -15.25], [-4.98, 5.374, -15.146], [-5.856, 10.81, -15.126], [-8.425, 8.699, -14.862], [-3.835, 13.384, -14.735], [-1.838, 10.77, -14.813], [-1.541, 7.277, -14.891], [0.056, 4.353, -14.583], [1.879, 7.071, -14.486], [-3.98, 8.784, -14.053], [0.731, 2.189, -13.311], [-4.394, 15.339, -12.982], [-4.257, 6.313, -12.831], [-0.036, 6.329, -12.738], [0.825, 12.047, -13.021], [0.054, 9.073, -12.268], [-2.41, 10.991, -11.835], [-5.452, 10.674, -11.774], [-0.002, 0.364, -11.635], [-0.061, 3.926, -11.503], [-6.41, 6.492, -11.363], [2.248, 6.379, -11.15], [-2.245, 6.436, -11.15], [2.104, 8.823, -10.153], [-2.117, 8.805, -10.096], [-6.481, 8.761, -9.981], [-2.136, 4.118, -9.98], [-2.183, 12.915, -9.956], [-6.484, 12.707, -9.928], [0.023, 12.933, -8.456], [-4.227, 8.638, -8.453], [-0.05, 8.718, -8.455], [-4.296, 12.931, -8.378], [4.258, 8.674, -8.394], [-0.078, 4.36, -8.328], [-0.003, 2.172, -6.846], [0.012, 6.557, -6.882], [0.007, 10.82, -6.863], [-4.312, 6.47, -6.909], [-4.322, 10.77, -6.866], [-4.333, 15.123, -6.892], [-6.478, 6.478, -5.344], [-6.478, 10.797, -5.344], [2.16, 6.478, -5.344], [-2.16, 2.16, -5.344], [-2.16, 6.478, -5.344], [-2.16, 10.797, -5.344], [-6.478, 8.638, -3.818], [-6.478, 12.957, -3.818], [2.16, 8.638, -3.818], [-2.16, 4.319, -3.818], [-2.16, 8.638, -3.818], [-2.16, 12.957, -3.818], [0.0, 12.957, -2.29], [-4.319, 8.638, -2.29], [-4.319, 12.957, -2.29], [-4.319, 17.276, -2.29], [0.0, 4.319, -2.29], [0.0, 8.638, -2.29], [-4.319, 6.478, -0.764], [-4.319, 10.797, -0.764], [-4.319, 15.116, -0.764], [0.0, 2.16, -0.764], [0.0, 6.478, -0.764], [0.0, 10.797, -0.764], [-2.16, 2.16, 0.764], [-2.16, 6.478, 0.764], [-2.16, 10.797, 0.764], [-2.16, 15.116, 0.764], [-6.478, 10.797, 0.764], [2.16, 6.478, 0.764], [-2.16, 4.319, 2.29], [-2.16, 8.638, 2.29], [-2.16, 12.957, 2.29], [-6.478, 8.638, 2.29], [-6.478, 12.957, 2.29], [2.16, 8.638, 2.29], [-4.319, 17.276, 3.818], [0.0, 4.319, 3.818], [0.0, 8.638, 3.818], [0.0, 12.957, 3.818], [-4.319, 8.638, 3.818], [-4.319, 12.957, 3.818], [0.0, 2.16, 5.344], [0.0, 6.478, 5.344], [0.0, 10.797, 5.344], [-4.319, 6.478, 5.344], [-4.319, 10.797, 5.344], [-4.319, 15.116, 5.344], [-2.144, 15.076, 6.885], [-6.466, 10.84, 6.832], [2.158, 6.537, 6.867], [2.163, 10.76, 6.886], [-2.168, 6.457, 6.858], [-2.175, 10.844, 6.885], [-2.231, 4.301, 8.382], [-2.104, 8.622, 8.364], [2.238, 8.629, 8.457], [-6.442, 8.682, 8.403], [-2.311, 12.96, 8.474], [-6.44, 13.004, 8.492], [-0.103, 4.452, 9.91], [-0.09, 12.81, 9.894], [0.033, 8.537, 9.91], [-4.216, 8.376, 9.887], [-4.265, 16.818, 10.086], [-6.256, 10.846, 10.161], [-4.345, 13.599, 10.232], [0.059, 2.157, 11.339], [-0.022, 10.614, 11.551], [-4.56, 6.333, 11.514], [-0.052, 6.498, 11.624], [-4.545, 10.034, 11.974], [2.221, 6.515, 12.957], [-2.799, 15.076, 12.365], [2.282, 10.315, 12.869], [-4.859, 12.472, 12.937], [-0.13, 12.811, 13.015], [-2.315, 6.652, 13.036], [-2.181, 10.309, 13.11], [0.473, 4.112, 13.249], [-6.855, 9.887, 13.248], [-4.488, 16.684, 13.835], [-2.504, 13.02, 14.094], [-2.122, 4.061, 14.152], [-4.105, 8.589, 15.585], [-4.487, 14.411, 15.659], [-0.876, 8.588, 15.625], [-6.061, 11.556, 15.807], [2.331, 8.588, 15.877], [0.665, 11.333, 15.955], [0.934, 5.782, 15.927], [-5.519, 5.785, 15.976], [-0.496, 2.894, 16.023], [-7.294, 8.651, 16.044], [-2.641, 11.314, 16.078], [-2.33, 5.812, 16.101], [-5.749, 7.581, 18.468], [-3.974, 4.696, 18.473], [2.224, 10.458, 18.464], [-4.706, 16.205, 18.412], [-2.898, 13.369, 18.444], [-1.005, 10.434, 18.446], [0.709, 7.632, 18.414], [-6.095, 13.351, 18.347], [-4.372, 10.414, 18.371], [-2.539, 7.686, 18.44], [-0.696, 4.748, 18.494], [-7.547, 10.463, 18.503], [-5.535, 5.722, 21.001], [0.57, 11.512, 20.976], [2.412, 8.614, 20.951], [-4.466, 14.347, 20.916], [-2.665, 11.473, 20.949], [-0.875, 8.615, 20.976], [0.955, 5.744, 20.902], [-5.876, 11.468, 20.956], [-4.094, 8.594, 21.006], [-2.302, 5.76, 21.02], [-0.471, 2.885, 20.988], [-7.316, 8.579, 20.992], [-5.69, 7.61, 23.588], [-3.935, 4.737, 23.577], [2.156, 10.533, 23.403], [-4.568, 16.154, 23.458], [-2.875, 13.399, 23.503], [-1.046, 10.476, 23.477], [0.724, 7.614, 23.421], [-6.1, 13.378, 23.382], [-4.276, 10.454, 23.505], [-2.512, 7.578, 23.629], [-0.704, 4.732, 23.533], [-7.623, 10.415, 23.529]]}}, {"contact_face": "(0001)", "contact_strains_percent": [5.0, -6.5], "area_angstrom2": 111.9, "formula": "As58In48Mg73", "electron_barrier_eV": -0.69, "hole_barrier_eV": 0.94, "interface_energy_J_per_m2": -0.38, "rough_electron_barriers_at_the_semiconductors_upper_and_lower_faces_from_the_field_in_its_middle_eV": [-0.85, -0.54], "k_mesh": [4, 2, 1], "largest_force_eV_per_angstrom": 0.095, "relaxation_settled": true, "thickest_mixed_layer_angstrom": 4.1, "contact_atoms": 73, "contact_atoms_over_3.6_angstrom_from_the_semiconductors": 34, "structure_from_the_learned_potential": {"lattice_angstrom": [[-8.638, 0.0, 0.0], [-4.319, -12.957, 0.0], [2.43, 0.808, 41.393]], "species": ["Mg", "Mg", "Mg", "Mg", "Mg", "Mg", "Mg", "Mg", "Mg", "Mg", "Mg", "Mg", "Mg", "As", "As", "Mg", "Mg", "Mg", "Mg", "Mg", "Mg", "Mg", "Mg", "Mg", "As", "As", "As", "As", "As", "As", "In", "In", "In", "In", "In", "In", "As", "As", "As", "As", "As", "As", "In", "In", "In", "In", "In", "In", "As", "As", "As", "As", "As", "As", "In", "In", "In", "In", "In", "In", "As", "As", "As", "As", "As", "As", "In", "In", "In", "In", "In", "In", "As", "As", "As", "As", "As", "As", "In", "In", "In", "In", "In", "In", "As", "As", "As", "As", "As", "As", "In", "In", "In", "In", "In", "In", "As", "As", "As", "As", "As", "As", "In", "In", "In", "In", "In", "In", "As", "As", "As", "As", "As", "As", "In", "In", "In", "In", "Mg", "Mg", "In", "In", "Mg", "As", "As", "As", "As", "Mg", "Mg", "Mg", "Mg", "Mg", "Mg", "Mg", "Mg", "Mg", "As", "As", "As", "As", "Mg", "Mg", "Mg", "Mg", "Mg", "Mg", "Mg", "Mg", "Mg", "Mg", "Mg", "Mg", "Mg", "Mg", "Mg", "Mg", "Mg", "Mg", "Mg", "Mg", "Mg", "Mg", "Mg", "Mg", "Mg", "Mg", "Mg", "Mg", "Mg", "Mg", "Mg", "Mg", "Mg", "Mg", "Mg", "Mg", "Mg", "Mg", "Mg"], "cartesian_positions_angstrom": [[-4.839, -0.459, -17.732], [-8.394, -4.222, -17.631], [-5.206, -3.429, -17.692], [-8.068, -1.237, -17.591], [-12.063, -11.206, -17.448], [-8.58, -7.317, -17.29], [-8.883, -10.378, -17.273], [-6.359, -12.332, -17.325], [-2.549, -5.324, -17.296], [-5.986, -9.358, -17.091], [-2.849, -8.384, -17.098], [-5.459, -6.464, -17.039], [-2.311, -2.334, -17.016], [-10.829, -12.852, -15.801], [-6.585, -4.48, -15.735], [-10.765, -6.926, -14.656], [-10.813, -10.412, -14.621], [-8.012, -8.685, -14.514], [-4.724, -8.616, -14.423], [-8.315, -12.943, -14.586], [-6.501, -2.175, -14.541], [-0.336, -0.0, -14.528], [-4.138, -4.341, -14.534], [-8.904, -4.356, -14.433], [-8.617, -10.81, -13.112], [-4.343, -10.814, -13.07], [-8.669, -6.561, -13.067], [-4.243, -6.47, -13.036], [-4.28, -2.144, -13.111], [-8.696, -2.15, -13.064], [-6.459, -6.466, -11.494], [-6.491, -10.769, -11.45], [-10.796, -10.824, -11.428], [-2.182, -2.169, -11.435], [-10.772, -6.537, -11.375], [-6.474, -2.154, -11.426], [-6.489, -12.946, -9.956], [-6.478, -4.329, -9.954], [-6.48, -8.615, -9.951], [-2.153, -4.332, -9.933], [-10.793, -12.969, -9.92], [-10.793, -8.687, -9.892], [-4.319, -4.328, -8.397], [-8.634, -4.316, -8.391], [-4.331, -12.959, -8.396], [-8.633, -12.962, -8.382], [-4.328, -8.648, -8.383], [-8.629, -8.643, -8.378], [-8.635, -6.476, -6.879], [-8.637, -2.159, -6.881], [-4.32, -6.483, -6.88], [-4.318, -2.17, -6.881], [-8.631, -10.805, -6.873], [-4.324, -10.808, -6.877], [-6.478, -10.797, -5.344], [-6.478, -6.478, -5.344], [-10.797, -10.797, -5.344], [-2.16, -6.478, -5.344], [-2.16, -2.16, -5.344], [-6.478, -2.16, -5.344], [-6.478, -8.638, -3.818], [-6.478, -4.319, -3.818], [-10.797, -8.638, -3.818], [-2.16, -4.319, -3.818], [-2.16, 0.0, -3.818], [-6.478, 0.0, -3.818], [0.0, 0.0, -2.29], [-4.319, -8.638, -2.29], [-4.319, 0.0, -2.29], [-8.638, -8.638, -2.29], [-8.638, -4.319, -2.29], [-4.319, -4.319, -2.29], [-4.319, -10.797, -0.764], [-4.319, -6.478, -0.764], [-8.638, -10.797, -0.764], [-8.638, -6.478, -0.764], [-8.638, -2.16, -0.764], [-4.319, -2.16, -0.764], [-6.478, -2.16, 0.764], [-10.797, -10.797, 0.764], [-2.16, -2.16, 0.764], [-6.478, -10.797, 0.764], [-6.478, -6.478, 0.764], [-10.797, -6.478, 0.764], [-6.478, 0.0, 2.29], [-10.797, -8.638, 2.29], [-2.16, 0.0, 2.29], [-6.478, -8.638, 2.29], [-6.478, -4.319, 2.29], [-2.16, -4.319, 2.29], [-4.319, -4.319, 3.818], [-4.319, 0.0, 3.818], [-8.638, -4.319, 3.818], [0.0, 0.0, 3.818], [-4.319, -8.638, 3.818], [-8.638, -8.638, 3.818], [-4.319, -2.16, 5.344], [-8.638, -10.797, 5.344], [-8.638, -2.16, 5.344], [-4.319, -10.797, 5.344], [-4.319, -6.478, 5.344], [-8.638, -6.478, 5.344], [-2.174, -6.508, 6.823], [-2.154, -2.195, 6.838], [-6.475, -6.556, 6.831], [-6.478, -2.197, 6.827], [-10.797, -10.779, 6.842], [-6.473, -10.771, 6.866], [-6.52, -8.631, 8.477], [-10.852, -8.635, 8.493], [-10.835, -12.959, 8.478], [-2.141, -4.367, 8.478], [-6.403, -12.958, 8.494], [-6.424, -4.365, 8.456], [-4.46, -7.719, 9.863], [-8.606, -12.379, 9.862], [-8.646, -7.966, 9.942], [-8.585, -4.889, 9.988], [-6.162, -2.253, 10.106], [-2.325, -2.286, 10.146], [-4.287, -4.962, 10.122], [-4.328, -12.694, 10.254], [-11.455, -10.242, 10.572], [-8.544, -2.283, 11.343], [-8.85, -10.235, 11.473], [-4.216, -1.387, 11.84], [-4.378, -8.802, 12.41], [-4.226, -3.898, 12.72], [-8.553, -5.567, 12.978], [-4.768, -11.495, 13.011], [-1.663, -1.604, 13.257], [-6.722, -1.953, 13.292], [-6.987, -9.207, 13.343], [-8.386, -12.177, 13.339], [-3.101, -6.803, 13.786], [-10.708, -9.799, 13.476], [-9.172, -7.861, 14.307], [-1.993, -4.217, 14.054], [-6.354, -4.549, 14.146], [-11.098, -12.379, 14.159], [-6.441, -11.97, 15.729], [-8.4, -3.89, 15.852], [-5.351, -6.132, 16.192], [-8.8, -9.977, 16.164], [-2.498, -2.049, 16.108], [-8.205, -0.923, 16.017], [-2.728, -8.086, 16.542], [-5.742, -9.065, 16.387], [-9.383, -13.02, 16.16], [-5.414, -3.056, 16.219], [-12.015, -10.952, 16.256], [-8.277, -6.977, 16.615], [-2.527, -5.083, 16.492], [-3.373, -0.489, 18.666], [-4.732, -12.459, 18.605], [-10.293, -11.46, 18.715], [-7.222, -10.48, 18.768], [-3.661, -3.49, 18.759], [-9.331, -2.577, 18.572], [-6.411, -1.492, 18.647], [-3.728, -6.507, 19.048], [-9.429, -5.548, 18.94], [-6.557, -4.546, 18.741], [-4.152, -9.495, 18.99], [-9.707, -8.522, 19.07], [-6.658, -7.54, 19.046], [-1.632, -1.113, 21.175], [-11.674, -12.981, 21.306], [-8.615, -11.946, 21.242], [-5.564, -11.018, 21.36], [-1.904, -4.134, 21.325], [-7.686, -3.024, 21.271], [-4.673, -1.991, 21.261], [-10.743, -7.073, 21.707], [-7.782, -6.023, 21.529], [-4.826, -5.028, 21.473], [-11.2, -10.033, 21.495], [-8.079, -9.01, 21.614], [-5.071, -8.028, 21.631]]}, "structure_relaxed_in_r2scan": {"lattice_angstrom": [[-8.638, 0.0, 0.0], [-4.319, -12.957, 0.0], [2.387, 0.769, 41.373]], "species": ["Mg", "Mg", "Mg", "Mg", "Mg", "Mg", "Mg", "Mg", "Mg", "Mg", "Mg", "Mg", "Mg", "As", "As", "Mg", "Mg", "Mg", "Mg", "Mg", "Mg", "Mg", "Mg", "Mg", "As", "As", "As", "As", "As", "As", "In", "In", "In", "In", "In", "In", "As", "As", "As", "As", "As", "As", "In", "In", "In", "In", "In", "In", "As", "As", "As", "As", "As", "As", "In", "In", "In", "In", "In", "In", "As", "As", "As", "As", "As", "As", "In", "In", "In", "In", "In", "In", "As", "As", "As", "As", "As", "As", "In", "In", "In", "In", "In", "In", "As", "As", "As", "As", "As", "As", "In", "In", "In", "In", "In", "In", "As", "As", "As", "As", "As", "As", "In", "In", "In", "In", "In", "In", "As", "As", "As", "As", "As", "As", "In", "In", "In", "In", "Mg", "Mg", "In", "In", "Mg", "As", "As", "As", "As", "Mg", "Mg", "Mg", "Mg", "Mg", "Mg", "Mg", "Mg", "Mg", "As", "As", "As", "As", "Mg", "Mg", "Mg", "Mg", "Mg", "Mg", "Mg", "Mg", "Mg", "Mg", "Mg", "Mg", "Mg", "Mg", "Mg", "Mg", "Mg", "Mg", "Mg", "Mg", "Mg", "Mg", "Mg", "Mg", "Mg", "Mg", "Mg", "Mg", "Mg", "Mg", "Mg", "Mg", "Mg", "Mg", "Mg", "Mg", "Mg", "Mg", "Mg"], "cartesian_positions_angstrom": [[-4.844, -0.457, -17.701], [-8.346, -4.221, -17.608], [-5.235, -3.421, -17.657], [-8.038, -1.243, -17.582], [-12.042, -11.229, -17.473], [-8.591, -7.299, -17.294], [-8.868, -10.383, -17.262], [-6.359, -12.314, -17.274], [-2.542, -5.314, -17.304], [-5.961, -9.371, -17.072], [-2.856, -8.385, -17.112], [-5.452, -6.443, -17.118], [-2.314, -2.332, -17.09], [-10.844, -12.838, -15.763], [-6.566, -4.557, -15.674], [-10.75, -6.926, -14.694], [-10.819, -10.344, -14.663], [-8.006, -8.68, -14.522], [-4.721, -8.593, -14.425], [-8.299, -12.926, -14.622], [-6.498, -2.204, -14.601], [-0.337, 0.032, -14.547], [-4.113, -4.357, -14.556], [-8.939, -4.345, -14.468], [-8.623, -10.806, -13.09], [-4.345, -10.799, -13.034], [-8.68, -6.543, -13.044], [-4.234, -6.459, -12.994], [-4.278, -2.14, -13.111], [-8.693, -2.14, -13.06], [-6.46, -6.446, -11.525], [-6.493, -10.766, -11.468], [-10.793, -10.837, -11.459], [-2.182, -2.178, -11.463], [-10.767, -6.558, -11.38], [-6.472, -2.149, -11.467], [-6.491, -12.956, -9.946], [-6.482, -4.312, -9.943], [-6.487, -8.603, -9.945], [-2.155, -4.336, -9.924], [-10.792, -12.974, -9.911], [-10.794, -8.705, -9.875], [-4.322, -4.326, -8.414], [-8.635, -4.31, -8.407], [-4.332, -12.963, -8.414], [-8.63, -12.967, -8.397], [-4.337, -8.649, -8.403], [-8.624, -8.644, -8.391], [-8.637, -6.474, -6.869], [-8.638, -2.156, -6.865], [-4.321, -6.483, -6.87], [-4.319, -2.171, -6.866], [-8.633, -10.806, -6.861], [-4.325, -10.807, -6.866], [-6.478, -10.797, -5.344], [-6.478, -6.478, -5.344], [-10.797, -10.797, -5.344], [-2.16, -6.478, -5.344], [-2.16, -2.16, -5.344], [-6.478, -2.16, -5.344], [-6.478, -8.638, -3.818], [-6.478, -4.319, -3.818], [-10.797, -8.638, -3.818], [-2.16, -4.319, -3.818], [-2.16, 0.0, -3.818], [-6.478, 0.0, -3.818], [0.0, 0.0, -2.29], [-4.319, -8.638, -2.29], [-4.319, 0.0, -2.29], [-8.638, -8.638, -2.29], [-8.638, -4.319, -2.29], [-4.319, -4.319, -2.29], [-4.319, -10.797, -0.764], [-4.319, -6.478, -0.764], [-8.638, -10.797, -0.764], [-8.638, -6.478, -0.764], [-8.638, -2.16, -0.764], [-4.319, -2.16, -0.764], [-6.478, -2.16, 0.764], [-10.797, -10.797, 0.764], [-2.16, -2.16, 0.764], [-6.478, -10.797, 0.764], [-6.478, -6.478, 0.764], [-10.797, -6.478, 0.764], [-6.478, 0.0, 2.29], [-10.797, -8.638, 2.29], [-2.16, 0.0, 2.29], [-6.478, -8.638, 2.29], [-6.478, -4.319, 2.29], [-2.16, -4.319, 2.29], [-4.319, -4.319, 3.818], [-4.319, 0.0, 3.818], [-8.638, -4.319, 3.818], [0.0, 0.0, 3.818], [-4.319, -8.638, 3.818], [-8.638, -8.638, 3.818], [-4.319, -2.16, 5.344], [-8.638, -10.797, 5.344], [-8.638, -2.16, 5.344], [-4.319, -10.797, 5.344], [-4.319, -6.478, 5.344], [-8.638, -6.478, 5.344], [-2.173, -6.51, 6.868], [-2.156, -2.214, 6.883], [-6.478, -6.564, 6.868], [-6.475, -2.229, 6.856], [-10.804, -10.8, 6.865], [-6.461, -10.794, 6.884], [-6.52, -8.675, 8.438], [-10.87, -8.665, 8.45], [-10.834, -12.996, 8.44], [-2.11, -4.38, 8.498], [-6.402, -12.965, 8.496], [-6.475, -4.388, 8.45], [-4.472, -7.738, 9.85], [-8.627, -12.398, 9.862], [-8.654, -7.98, 9.908], [-8.578, -4.929, 10.167], [-6.209, -2.275, 10.138], [-2.295, -2.313, 10.206], [-4.309, -4.964, 10.095], [-4.31, -12.575, 10.243], [-11.469, -10.177, 10.62], [-8.56, -2.117, 11.366], [-8.883, -10.272, 11.459], [-4.227, -1.386, 11.818], [-4.366, -8.762, 12.443], [-4.236, -3.891, 12.712], [-8.543, -5.454, 13.005], [-4.788, -11.488, 13.06], [-1.658, -1.497, 13.288], [-6.728, -1.92, 13.327], [-7.001, -9.249, 13.31], [-8.361, -12.182, 13.376], [-3.089, -6.756, 13.812], [-10.703, -9.781, 13.521], [-9.124, -7.823, 14.235], [-2.003, -4.142, 14.058], [-6.338, -4.495, 14.186], [-11.104, -12.356, 14.165], [-6.442, -11.964, 15.74], [-8.401, -3.861, 15.892], [-5.318, -6.092, 16.217], [-8.804, -9.952, 16.158], [-2.497, -2.031, 16.104], [-8.187, -0.877, 16.034], [-2.726, -8.06, 16.548], [-5.71, -9.052, 16.38], [-9.386, -12.979, 16.175], [-5.423, -3.007, 16.241], [-11.984, -10.937, 16.277], [-8.256, -6.959, 16.571], [-2.5, -5.059, 16.48], [-3.384, -0.498, 18.687], [-4.743, -12.447, 18.621], [-10.288, -11.459, 18.743], [-7.227, -10.487, 18.771], [-3.668, -3.486, 18.769], [-9.346, -2.555, 18.591], [-6.427, -1.484, 18.67], [-3.727, -6.487, 19.061], [-9.421, -5.54, 18.916], [-6.551, -4.53, 18.772], [-4.147, -9.477, 19.013], [-9.677, -8.525, 19.052], [-6.657, -7.526, 19.033], [-1.646, -1.133, 21.188], [-11.676, -12.988, 21.32], [-8.627, -11.967, 21.249], [-5.575, -11.03, 21.362], [-1.932, -4.143, 21.305], [-7.706, -3.022, 21.269], [-4.683, -2.017, 21.251], [-10.755, -7.097, 21.655], [-7.802, -6.034, 21.493], [-4.848, -5.038, 21.46], [-11.212, -10.038, 21.488], [-8.097, -9.023, 21.606], [-5.082, -8.033, 21.636]]}}], "notes_on_the_results": {"notes": ["in cells 1, 2, 3 and 4 the two interfaces together are rich in the semiconductor's anions, as the search could choose among a face's endings and add atoms; a real contact with fewer to draw on could have another barrier", "at electron barriers under 0.11 eV the Fermi level is inside r²SCAN's own conduction band, whose electrons may hold the barrier up", "in all of its cells the two crystals have mixed, so the interface isn't abrupt: the barrier there is that of the mixed layer found, and not of the contact's own crystal and face, and the interface energy includes the heat of that reaction, as far as this thin cell and short search let it go", "the search could add or remove atoms at the chemical potentials given, as if from a reservoir, and the interface energy includes what that gained; had the two crystals been their only source, with pure elements left over, the same cells would give −0.21 J/m², or less if those elements reacted in turn"]}, "run_times": ["structure search with the learned potential PET-MAD, 8 runs (88 to 188 atoms): 441 to 1,081 s each on 16 vCPUs (AMD EPYC).", "r²SCAN relaxation in our DFT code, 4 runs (88 to 188 atoms): 69 to 436 s each on 16 vCPUs (AMD EPYC, Intel Xeon).", "r²SCAN single point in our DFT code (88 atoms): 595 s on 16 vCPUs (Intel Xeon).", "r²SCAN single point in our DFT code (137 atoms): 282 s on 16 vCPUs (AMD EPYC).", "r²SCAN single point in our DFT code, 2 runs (179 to 188 atoms): 126 to 289 s each on 60 vCPUs (AMD EPYC)."]}